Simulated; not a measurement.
{"defect": "a vacancy of O", "place": "1.4 Å into the amorphous SiO₂ from interface 2, the N face, (000-1), of Al₀.₂₅Ga₀.₇₅N under SiO₂", "stack": "SiO₂ on the polar faces of Al₀.₂₅Ga₀.₇₅N", "series": ["the O vacancy in a stack of SiO₂ on the polar faces of Al₀.₂₅Ga₀.₇₅N, by its depth at interface 2, the N face, (000-1), of Al₀.₂₅Ga₀.₇₅N under SiO₂"], "model": "The clean cell has 266 atoms and is 11.5 × 11.5 Å in the plane. It repeats 12 Å of Al₀.₂₅Ga₀.₇₅N and 13 Å of amorphous SiO₂, with no vacuum. In the plane the Al₀.₂₅Ga₀.₇₅N has r²SCAN's lattice constant of GaN (a = 3.184 Å). About a quarter of each plane's cations are Al, at random, but its band edges are an ordered alloy's. The film is one small, fully bonded network of about 2.3 g/cm³, which stands in for the glass. Interface 1 has nine Ga–O and three Al–O bonds to the film. Interface 2 has seven N–Si and four N–Ga bonds to the film, with four Ga atoms in the film beside it. Both faces' bonding was chosen by counting electrons, to fill every bond and to offset the crystal's polarisation. The cell has one threefold Al atom and three threefold O atoms. The cell began with the bonds of a model of SiO₂ on the polar faces of GaN. That is one of 48 networks that were annealed by switching bonds under a model of springs, with six H atoms on chosen sorts of site. The learned potential PET-MAD relaxed the lowest, and r²SCAN chose among eight for a low energy, a clean gap, a small field in the channel and a usual density. The cell was aged until 47 anneals and pushes with PET-MAD proposed nothing that r²SCAN put 0.01 eV lower. r²SCAN then relaxed its atoms and its period. A real interface has many local structures, and this is only one.", "method": "Plane-wave PAW DFT in our DFT code, with waves that fade out about a cutoff of 510 eV and end at 561, the one k-point (¼, ¼, ¼) and 0.01 eV of Gaussian smearing. The meta-GGA r²SCAN and the screened hybrid HSE06 each relaxed all the atoms, at a fixed lattice. The learned potential PET-MAD, which knows no charge, relaxed 48 starts near this site and proposed 14 forms. Rough neutral single points, and then the relaxed states' orbitals, suggested which charges could be stable with the Fermi level between about -0.9 and 5.3 eV on HSE06's scale below. No charge past ±4 was tried, nor past ±2 in a cell that differs from the clean one only by an O atom or an added H. r²SCAN relaxed the likeliest forms, and some that were built by rule, with the charge +2, +1 or 0. In each charge that it held, it also relaxed any new form among the lowest two that another learned potential found from those forms and 32 or more distortions. That search had two rounds, whose starts and forms are counted together, repeats included. The second had more and other distortions, and handed up to twice as many forms to r²SCAN. HSE06 relaxed the lowest of them and further starts, with the charge +2, +1 or 0. Each charge's lowest state was then solved again, in every functional, with a free spin and a search for lower electronic states. A charge counts only if it stays at the defect. Its periodic images are removed by this study's own solution of Komsa and Pasquarello's model, with a Gaussian charge and a fitted dipole between layers of calculated permittivity, lined up at the far atoms. As a check, HSE06 relaxed each state again in a cell of twice the area, without that search. A layer's band edges are calculated apart, in the same functional on a k-mesh, and lined up by the potential at its inner atoms. They are the bulk material's, and lack a thin layer's confinement, though a monolayer's are those of the lone sheet. A crystal's have r²SCAN's shift from spin–orbit coupling, which nothing else has, and a glass's lie in the tails of its bands. No energy has vibrations or temperature.", "known_errors": "Against 10 measured levels of dangling bonds at Si and SiC under SiO₂, HSE06 was 0.58 eV off on average (28% of the gap). That failed our check, as it did no better between like cases than predicting no change. On Si its +1/0 levels were on average 0.31 eV too low (28%), and its 0/−1 levels 0.13 eV too high (12%). On SiC those of a C adatom over a second-layer C, which may not be the measured centre, were 2.01 eV too high (62%). On the hollow site, which was tried afterwards, its +1/0 level was 0.43 eV too low (13%), and its 0/−1 level 0.92 eV too high (28%). Against 46 measured levels of main-group defects in bulk crystals, placed in the middle of such stacks' channels, HSE06 gave a value for 43, and was 0.13 eV off on average (7% of the gap). That missed our marks, but beat predicting no change between like cases. Against 24 measured levels of transition metals placed likewise, HSE06 was 0.18 eV off on average (13% of the gap). That passed our check. Against 9 measured levels in insulators, which are less surely assigned, HSE06 gave a value for 7, and was 0.54 eV off on average (8% of the insulator's calculated gap), mostly too low. That missed our marks, but beat predicting no change between like cases. Against 36 measured valence offsets at insulators, HSE06 was 0.73 eV off on average (36% of their size), mostly too low. That missed our marks, but beat predicting no change between like cases. HSE06's isotropic hyperfine couplings were a median of 22% from 9 measured ones. That missed our marks, but beat predicting no change between like cases. This stack's HSE06 barrier for holes from Al₀.₂₅Ga₀.₇₅N into amorphous SiO₂, at its (0001) face, is 2.27 eV (70%) under one laboratory's measurement. A 4×4 k-mesh moved r²SCAN's formation energies of seven defects by up to 0.03 eV (about 1%) in a stack on Si that is 12 Å wide, and a Si vacancy's by 0.18 eV (about 5%) in one of 11 Å. The search for forms had one round unless the method says two, and it can miss a lower one, above all in a glass. After one round, a harder search put some charge over 0.1 eV lower in r²SCAN in 18 of 70 random defects, by 0.55 eV on average (19% of those formation energies) and up to 1.3. After two, a third round did so in 8 of 50 others, by 0.47 eV on average (23% of those formation energies) and up to 1.0. A state with fewer than two unpaired electrons had our DFT code's light search for lower electronic states, and its standard one lowered none of 180 such states. In 139 defects, VASP's r²SCAN levels on the same structures differed by 0.02 eV on average (0.8% of the first layer's HSE06 gap).", "notes": ["A cell of twice the area moves HSE06's energy of charge +2 by -0.26 eV, so the values aren't converged to better than that.", "The defect may have further levels in its own layer's wider gap, since a charge whose orbital lies in the bands of Al₀.₂₅Ga₀.₇₅N can't be kept on it here."], "conventions": "Edges, levels and orbitals count from each functional's own valence edge of Al₀.₂₅Ga₀.₇₅N, where that layer comes nearest to the defect. A formation energy has the Fermi level there, and exchanges atoms with O₂ molecules. Atoms keep their numbers in the clean stack. The near atoms' places count from the defect's centre, with z across the layers. Each is at its periodic image nearest that, so a bond may cross the cell's edge. An IAO charge is an atom's charge in our DFT code's intrinsic atomic orbitals. A distortion includes any shift of whole layers against each other, which so small a cell can exaggerate.", "the_site_in_the_clean_stack_in_HSE06": {"atoms": [{"atom": "O246", "bonds_angstrom": ["Si 1.626", "Si 1.633"], "bond_angles_degrees": [125.8], "iao_charge": -0.9}], "distances_between_its_neighbours_angstrom": [2.9]}, "band_edges_eV": {"HSE06": {"Al₀.₂₅Ga₀.₇₅N": {"valence": 0.0, "conduction": 3.72}, "amorphous SiO₂": {"valence": -0.86, "conduction": 6.61}}, "HISS": {"Al₀.₂₅Ga₀.₇₅N": {"valence": 0.0, "conduction": 4.6}, "amorphous SiO₂": {"valence": -1.07, "conduction": 7.47}}, "TASK": {"Al₀.₂₅Ga₀.₇₅N": {"valence": 0.0, "conduction": 3.68}, "amorphous SiO₂": {"valence": -0.69, "conduction": 7.81}}, "r²SCAN": {"Al₀.₂₅Ga₀.₇₅N": {"valence": 0.0, "conduction": 2.9}, "amorphous SiO₂": {"valence": -0.57, "conduction": 5.79}}, "G₀W₀ from HSE06, in the bulk crystal, on HSE06's scale, with no like correction to the defect's levels": {"known_error": "G₀W₀'s edges aren't shown to be better than the hybrids'. It has no vertex terms or vibrations, its gap of Si is 1.41 eV, or 26% over the 1.12 measured at room temperature, and a start from r²SCAN made seven crystals' gaps 6 to 15% narrower.", "Al₀.₂₅Ga₀.₇₅N": {"valence": -0.83, "conduction": 3.65}}}, "lowest held charges as the Fermi level rises through the gap of Al₀.₂₅Ga₀.₇₅N": {"HSE06": ["+2", "0"], "HISS": ["+2", "0"], "TASK": ["+2", "0"], "r²SCAN": ["+2", "0"]}, "charge_transition_levels": [{"charges": "+2/+1", "eV": {"HSE06": 2.55, "HISS": 2.94, "TASK": 2.31, "r²SCAN": 1.94}, "against Al₀.₂₅Ga₀.₇₅N": {"in the gap": ["HSE06", "HISS", "TASK", "r²SCAN"]}, "in_HSE06": {"both_charges_can_be_the_lowest": false, "mass_weighted_distortion_angstrom_root_u": 3.6, "from the edges of Al₀.₂₅Ga₀.₇₅N, eV": {"over_valence": 2.55, "under_conduction": 1.17}, "from the edges of amorphous SiO₂, eV": {"over_valence": 3.41, "under_conduction": 4.06}, "at the fixed atoms of charge +2": {"vertical_level_eV": 3.89, "relaxation_energy_eV": 1.34}, "at the fixed atoms of charge +1": {"vertical_level_eV": 0.87, "relaxation_energy_eV": 1.69}, "eV in a cell of twice the area": 2.68}}, {"charges": "+2/0", "eV": {"HSE06": 1.98, "HISS": 2.34, "TASK": 1.67, "r²SCAN": 1.4}, "against Al₀.₂₅Ga₀.₇₅N": {"in the gap": ["HSE06", "HISS", "TASK", "r²SCAN"]}, "in_HSE06": {"both_charges_can_be_the_lowest": true, "mass_weighted_distortion_angstrom_root_u": 9.0, "note": "The two charges differ in their bonds, so the distortion and any relaxation energy include that rebonding, which may have a barrier.", "from the edges of Al₀.₂₅Ga₀.₇₅N, eV": {"over_valence": 1.98, "under_conduction": 1.74}, "from the edges of amorphous SiO₂, eV": {"over_valence": 2.84, "under_conduction": 4.63}, "eV in a cell of twice the area": 2.1}}, {"charges": "+1/0", "eV": {"HSE06": 1.41, "HISS": 1.73, "TASK": 1.02, "r²SCAN": 0.86}, "against Al₀.₂₅Ga₀.₇₅N": {"in the gap": ["HSE06", "HISS", "TASK", "r²SCAN"]}, "in_HSE06": {"both_charges_can_be_the_lowest": false, "mass_weighted_distortion_angstrom_root_u": 9.3, "note": "The two charges differ in their bonds, so the distortion and any relaxation energy include that rebonding, which may have a barrier.", "from the edges of Al₀.₂₅Ga₀.₇₅N, eV": {"over_valence": 1.41, "under_conduction": 2.31}, "from the edges of amorphous SiO₂, eV": {"over_valence": 2.27, "under_conduction": 5.2}, "at the fixed atoms of charge +1": {"vertical_level_eV": 4.23, "relaxation_energy_eV": 2.81}, "at the fixed atoms of charge 0": {"vertical_level_eV": 0.15, "relaxation_energy_eV": 1.26}, "eV in a cell of twice the area": 1.51}}], "U = E(q+1) + E(q−1) − 2E(q), in eV, by q": {"+1": {"HSE06": -1.14, "HISS": -1.21, "TASK": -1.29, "r²SCAN": -1.08}}, "charge_states": [{"charge": "+2", "formation_energy_eV": {"HSE06": 0.85, "HISS": 0.56, "r²SCAN": 2.23}, "in_HSE06": {"net_spin_moment_mu_B": 0, "atoms": [{"atom": "Si206", "bonds_angstrom": {"O160": 1.562, "O251": 1.644, "O255": 1.661, "N11": 1.767}, "bond_angles_degrees": [89.5, 106.5, 108.0, 108.6, 113.8, 129.5], "iao_charge": 1.7, "iao_charge_in_the_clean_stack": 1.72}, {"atom": "Si209", "bonds_angstrom": {"O162": 1.536, "O170": 1.541, "N5": 1.703}, "bond_angles_degrees": [118.8, 120.1, 121.1], "iao_charge": 1.68, "iao_charge_in_the_clean_stack": 1.7}, {"atom": "Si192", "bonds_angstrom": {"O253": 1.601, "O251": 1.658, "O172": 1.747, "N13": 1.8}, "bond_angles_degrees": [86.9, 103.6, 108.0, 111.9, 118.3, 121.5], "iao_charge": 1.7, "iao_charge_in_the_clean_stack": 1.72}, {"atom": "O255", "bonds_angstrom": {"Si208": 1.642, "Si206": 1.661}, "bond_angles_degrees": [126.5], "iao_charge": -0.88, "iao_charge_in_the_clean_stack": -0.91}], "distances_across_the_defect_angstrom": {"Si206–Si209": 3.79}, "new_bonds_angstrom": {"O172–Si192": 1.75, "Si206–O255": 1.66}, "broken_bonds_angstrom": {"Si192–O255": 2.31}, "largest_move_of_a_host_atom_angstrom": {"within 5 Å": 0.8, "beyond": 0.2}, "included_correction_for_periodic_images_eV": 0.61, "near_atoms_angstrom": {"Si209": [-0.56, -1.61, 0.35], "O170": [0.74, -1.79, -0.44], "O160": [1.12, 1.92, -0.33], "Si206": [2.2, 0.99, 0.32], "O162": [-1.92, -1.57, -0.36], "N5": [-0.48, -1.46, 2.05], "O249": [-1.14, 1.88, -1.37], "Si179": [-2.06, 1.84, -0.03], "N11": [1.76, 0.74, 2.01], "N6": [-1.48, 1.6, 1.76], "O251": [2.81, -0.44, -0.23], "Al23": [1.29, -1.0, 2.72], "Ga21": [-1.9, -0.14, 2.67], "Ga24": [0.33, 2.07, 2.55], "O164": [-3.31, 0.87, -0.22], "Ga169": [2.29, -2.63, 0.17], "Ga161": [-3.57, -0.88, 0.14], "O255": [3.69, 1.69, 0.11], "Si192": [4.43, -0.5, 0.12], "O172": [4.3, -2.23, -0.05], "N13": [4.76, -0.13, 1.86], "Si208": [4.11, 3.23, 0.48], "O253": [5.54, -0.09, -0.96]}}, "change of HSE06's formation energy in a cell of twice the area, eV": -0.26, "higher_forms_without_the_electronic_search": {"r²SCAN": [{"eV_higher": 1.94, "net_spin_moment_mu_B": 0, "new_bonds_angstrom": {"N2–Si209": 1.96, "O172–Si192": 1.69, "Si206–O255": 1.67}, "broken_bonds_angstrom": {"N2–Al16": 3.07, "Ga169–O172": 2.38, "Si192–O255": 2.28}}]}}, {"charge": "+1", "formation_energy_eV": {"HSE06": 3.4, "HISS": 3.5, "r²SCAN": 4.17}, "in_HSE06": {"net_spin_moment_mu_B": 1, "atoms": [{"atom": "Si206", "bonds_angstrom": {"O160": 1.564, "O251": 1.638, "O255": 1.662, "N11": 1.767}, "bond_angles_degrees": [89.8, 106.7, 107.2, 108.5, 112.9, 130.3], "iao_charge": 1.7, "iao_charge_in_the_clean_stack": 1.72}, {"atom": "Si209", "bonds_angstrom": {"O170": 1.581, "O162": 1.591, "N5": 1.806}, "bond_angles_degrees": [108.3, 112.4, 114.2], "iao_charge": 1.31, "iao_charge_in_the_clean_stack": 1.7}, {"atom": "Si192", "bonds_angstrom": {"O253": 1.599, "O251": 1.652, "O172": 1.733, "N13": 1.806}, "bond_angles_degrees": [88.1, 105.7, 108.5, 111.7, 117.9, 119.7], "iao_charge": 1.7, "iao_charge_in_the_clean_stack": 1.72}, {"atom": "O255", "bonds_angstrom": {"Si208": 1.632, "Si206": 1.662}, "bond_angles_degrees": [127.7], "iao_charge": -0.89, "iao_charge_in_the_clean_stack": -0.91}], "distances_across_the_defect_angstrom": {"Si206–Si209": 3.58}, "new_bonds_angstrom": {"O172–Si192": 1.73, "Si206–O255": 1.66}, "broken_bonds_angstrom": {"Si192–O255": 2.37}, "largest_move_of_a_host_atom_angstrom": {"within 5 Å": 0.78, "beyond": 0.17}, "hirshfeld_spins": {"Si209": 0.48, "O162": 0.09}, "hyperfine_couplings_MHz": [{"atom": "Si209", "isotope": "Si-29", "isotropic": -636.3, "principal_values": [-733.1, -588.4, -587.5]}, {"atom": "O170", "isotope": "O-17", "isotropic": -58.0, "principal_values": [-78.3, -48.5, -47.3]}, {"atom": "O162", "isotope": "O-17", "isotropic": -24.6, "principal_values": [-56.3, -9.5, -8.0]}, {"atom": "N5", "isotope": "N-14", "isotropic": 38.0, "principal_values": [35.1, 35.3, 43.8]}], "localised_orbitals": [{"eV": 1.55, "spin": "up", "filling": 1.0, "share_on_the_near_atoms": 0.91, "largest_shares": {"Si209": 0.45, "O162": 0.1, "O170": 0.08, "N5": 0.08}}], "included_correction_for_periodic_images_eV": 0.16, "near_atoms_angstrom": {"Si209": [-0.57, -1.28, 0.3], "O170": [0.72, -1.83, -0.43], "O160": [1.12, 1.95, -0.3], "Si206": [2.19, 0.99, 0.33], "N5": [-0.46, -1.44, 2.09], "O249": [-1.11, 1.9, -1.38], "Si179": [-1.97, 1.75, -0.01], "O162": [-1.93, -1.96, -0.18], "N11": [1.77, 0.75, 2.03], "N6": [-1.47, 1.61, 1.82], "O251": [2.8, -0.42, -0.21], "Al23": [1.27, -1.0, 2.73], "Ga21": [-1.85, -0.17, 2.69], "O164": [-3.2, 0.74, -0.24], "Ga24": [0.34, 2.06, 2.56], "Ga169": [2.19, -2.65, 0.2], "Ga161": [-3.44, -1.01, 0.17], "O255": [3.67, 1.71, 0.13], "Si192": [4.41, -0.53, 0.13], "O172": [4.27, -2.25, -0.03], "N13": [4.76, -0.14, 1.86], "Si208": [4.1, 3.24, 0.5], "O253": [5.49, -0.08, -0.97]}}, "change of HSE06's formation energy in a cell of twice the area, eV": -0.12, "higher_forms_without_the_electronic_search": {"HSE06": [{"eV_higher": 0.2, "net_spin_moment_mu_B": 1}], "r²SCAN": [{"eV_higher": 0.08, "net_spin_moment_mu_B": 1, "new_bonds_angstrom": {"O172–Si192": 1.73, "Si206–O255": 1.67}, "broken_bonds_angstrom": {"Si192–O255": 2.37}}, {"eV_higher": 0.11, "net_spin_moment_mu_B": 1}]}}, {"charge": "0", "formation_energy_eV": {"HSE06": 4.82, "HISS": 5.23, "r²SCAN": 5.03}, "in_HSE06": {"net_spin_moment_mu_B": 0, "atoms": [{"atom": "Si206", "bonds_angstrom": {"O160": 1.573, "O251": 1.667, "N11": 1.801, "Si209": 2.364}, "bond_angles_degrees": [101.3, 102.5, 103.6, 107.7, 114.7, 124.7], "iao_charge": 1.25, "iao_charge_in_the_clean_stack": 1.72}, {"atom": "Si209", "bonds_angstrom": {"O162": 1.59, "O170": 1.591, "N5": 1.823, "Si206": 2.364}, "bond_angles_degrees": [95.7, 98.5, 105.5, 112.5, 113.2, 130.8], "iao_charge": 1.31, "iao_charge_in_the_clean_stack": 1.7}], "distances_across_the_defect_angstrom": {"Si206–Si209": 2.36}, "new_bonds_angstrom": {"Si206–Si209": 2.36}, "largest_move_of_a_host_atom_angstrom": {"within 5 Å": 0.69, "beyond": 0.15}, "localised_orbitals": [{"eV": 0.59, "spin": "both", "filling": 1.0, "share_on_the_near_atoms": 0.85, "largest_shares": {"Si206": 0.2, "O170": 0.18, "Si209": 0.17, "O160": 0.08}}], "included_correction_for_periodic_images_eV": 0.0, "near_atoms_angstrom": {"Si209": [-0.27, -1.21, 0.33], "Si206": [1.38, 0.48, 0.39], "O162": [-1.74, -1.22, -0.27], "O160": [1.22, 1.91, -0.27], "O170": [0.67, -2.32, -0.33], "O249": [-1.16, 1.84, -1.32], "N5": [-0.48, -1.44, 2.13], "O251": [2.73, -0.36, -0.1], "Si179": [-2.1, 1.83, 0.01], "N11": [1.64, 0.72, 2.15], "N6": [-1.52, 1.63, 1.8], "Al23": [1.24, -1.03, 2.82], "Ga21": [-1.87, -0.16, 2.67], "Ga24": [0.29, 2.09, 2.61], "O164": [-3.41, 0.93, -0.17], "Ga161": [-3.48, -0.88, 0.16], "Ga169": [2.35, -2.8, 0.16]}}, "change of HSE06's formation energy in a cell of twice the area, eV": -0.02, "higher_forms_without_the_electronic_search": {"r²SCAN": [{"eV_higher": 1.16, "net_spin_moment_mu_B": 0, "new_bonds_angstrom": {"Ga169–O251": 2.26, "O170–Si206": 1.67}}, {"eV_higher": 1.29, "net_spin_moment_mu_B": 0, "new_bonds_angstrom": {"Ga169–O251": 2.23, "O172–Si192": 1.71, "Si179–Si209": 2.54, "Si206–O255": 1.66}, "broken_bonds_angstrom": {"N6–Si179": 2.42, "Ga169–O172": 2.32, "Si192–O255": 2.48}}]}}], "to_add_to_HSE06's_formation_energies_eV": {"with O from amorphous SiO₂ that is in equilibrium with the element Si": -4.29}, "agreement_of_the_functionals": {"formation_energies_of_one_sign": "3 of 3"}, "run_times": ["r²SCAN relaxation in our DFT code, 19 runs (265 to 266 atoms): 43 to 650 s each on 16 vCPUs (AMD EPYC, AMD EPYC 9755, Intel Xeon).", "search of the defect's forms with the learned potential PET-MAD, 2 runs (265 atoms): 361 to 501 s each on 16 vCPUs (AMD EPYC).", "r²SCAN single point with a search for lower states in our DFT code, 4 runs (265 to 266 atoms): 134 to 805 s each on 16 vCPUs (AMD EPYC, Intel Xeon).", "r²SCAN rough single points on the proposed forms in our DFT code, 3 runs (265 atoms): 169 to 481 s each on 16 vCPUs (Intel Xeon).", "relaxations with a learned potential, and not DFT, 6 runs (265 atoms): 6 to 16 s each on one shared H100.", "HSE06 relaxation in our DFT code, 4 runs (266 to 531 atoms): 25 to 78 s each on one H100.", "HSE06 single point with a search for lower states in our DFT code (266 atoms): 35 s on one H200.", "HSE06 relaxation in our DFT code, 2 runs (265 atoms): 425 to 539 s each on 16 vCPUs (AMD EPYC, Intel Xeon 6975P-C).", "HSE06 relaxation in our DFT code, 2 runs (265 atoms): 553 to 886 s each on 32 vCPUs (AMD EPYC, Intel Xeon).", "HSE06 single point with a search for lower states in our DFT code, 7 runs (265 atoms): 695 to 2,958 s each on 32 vCPUs (AMD EPYC, AMD EPYC 9755, Intel Xeon).", "HISS single point with a search for lower states in our DFT code, 3 runs (265 atoms): 958 to 1,455 s each on 32 vCPUs (AMD EPYC, Intel Xeon).", "HISS single point with a search for lower states in our DFT code (266 atoms): 73 s on one H100.", "TASK single point with a search for lower states in our DFT code, 4 runs (265 to 266 atoms): 122 to 378 s each on 16 vCPUs (AMD EPYC, Intel Xeon).", "HSE06 relaxation in our DFT code (532 atoms): 41 s on one H200."]}